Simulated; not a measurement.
{"formula": "LiLaCd2O4", "space_group": "Cmcm", "property": "refractive index and optical absorption", "method": {"name": "r²SCAN by independent particles, moved to HSE06's gap, without excitons, local fields, phonons or spin–orbit coupling", "program": "dft", "known_error": "In our tests on 54 crystals with direct gaps over 1.2 eV, it missed the refractive index measured below the gap by 3% on average, while Abbe numbers were about a quarter too high, and absorption near the edge was often only half the measured."}, "notes": ["r²SCAN misplaces the f levels of La, so the transitions from or to them are unreliable.", "The onsets share the error of HSE06's gap. In our tests on 31 oxides and halides of Zn, Cd, Ga, In, Ge, Sn or Sb, HSE06's gap was nearly always narrower than the measured one, by 0.55 eV on average.", "The remaining notes are on the crystal's structure and ground state.", "The gap of an oxide of Zn, Cd, In or tetravalent Sn in r²SCAN is often half the real one."], "structure": {"cell": {"a": 3.394, "b": 10.981, "c": 11.115}, "sites": [["Li", "4c", 0, 0.1551, 0.25], ["La", "4c", 0, 0.888, 0.25], ["Cd", "8f", 0, 0.3693, 0.5511], ["O", "4a", 0, 0, 0], ["O", "4c", 0, 0.5542, 0.25], ["O", "8f", 0, 0.2748, 0.1277]], "relaxed_in": "r²SCAN", "starting_structure": "a calculated one from the Alexandria database"}, "values": {"refractive_index_at_long_wavelengths": 2.09, "electronic_permittivity": 4.37, "refractive_index_at_589_nm": 2.15, "refractive_index_at_589_nm_by_polarisation": {"along a": 2.2, "along b": 2.13, "along c": 2.13}, "birefringence_at_long_wavelengths": 0.061, "birefringence_at_589_nm": 0.069, "abbe_number": 23, "onset_of_direct_absorption_at_1_per_μm_eV": 3.52, "onset_above_band_gap_eV": 0.44, "onset_of_direct_absorption_at_10_per_μm_eV": 4.15, "direct_absorption_at_589_nm_per_μm": 0, "efficiency_of_an_ideal_solar_cell_0.5_μm_thick_by_direct_absorption_percent": 1.4}, "ground_state": {"method": "r²SCAN", "program": "dft", "energy_above_hull_meV_per_atom": 40, "magnetic_order": "none"}, "notes_on_the_results": {"notes": ["Every transition is moved up by 0.87 eV, which makes the least direct gap 3.10 eV, as in HSE06. That is also its band gap, to within 0.02 eV.", "The transition across r²SCAN's least direct gap, at Γ, is weak: its Kane energy 2|p|²/m is 0.01 eV, as a mean over polarisations (0.00 along a, 0.00 along b and 0.03 along c). The first transition at that point whose mean Kane energy is 1 eV or more lies 0.49 eV higher.", "Direct absorption that is under 1 per μm, but can still matter in a thick piece, begins at the least direct gap of 3.10 eV.", "Some polarisation reaches 1 per μm at 3.35 eV, and at 3.96 eV all of them do, a spread of 0.61 eV. By axis, it is first reached at 3.35 eV along a, 3.96 eV along b and 3.59 eV along c.", "Up to 10 eV, the mean ε₂, smoothed by 0.1 eV, has a peak of 5.6 at 6.8 eV.", "Sunlight (AM1.5G) offers 1.4 mA/cm² above the band gap of 3.08 eV, of which a film 500 nm thick on a mirror, with no reflection at its front, absorbs 0.5. With only the radiative loss of a perfect absorber with that gap, a film's efficiency would be 1.4%."]}, "run_times": {"this_property": ["HSE06 single point with band energies (16 atoms, 54 k-points, bands at 6 k-points): 21 s on 16 vCPUs (Intel Xeon).", "r²SCAN single point with independent-particle optics (16 atoms, 80 k-points, 40-point k-mesh for the optics, 148 bands, k·p interpolation between the k-points): 2.5 min on 4 vCPUs (Intel Xeon).", "r²SCAN single point with independent-particle optics (16 atoms, 80 k-points, 1 k-point for the optics, 47 empty bands): 42 s on 4 vCPUs (Intel Xeon).", "Together these used 18 vCPU-minutes."]}}